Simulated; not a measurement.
{"formula": "TeSe2O6", "space_group": "R3", "property": "refractive index and optical absorption", "method": {"name": "r²SCAN with spin–orbit coupling, by independent particles, with the shift that would give HSE06's gap without the coupling, and without excitons, local fields or phonons", "program": "dft", "known_error": "In our tests it missed 15 measured gaps of compounds of Tl, Pb or Bi by 0.4 eV on average, mostly too low, and eight refractive indices were 4% too high."}, "notes": ["Each transition is smeared by 0.1 eV, which limits how well an onset is placed.", "Local fields would lower the index and the absorption most for light polarised perpendicular to its layers. In our tests on four layered semiconductors, that index less the one within the layers was 0.2 to 0.6 too high, so a large birefringence may be half the real one, and a small one many times too small or of the wrong sign.", "The onsets share the error of HSE06's gap. In our tests on 150 semiconductors to which it gave 1 to 4 eV, HSE06 missed the measured gap by 0.3 eV on average, and was up to about 1 eV too narrow in ionic ones.", "The remaining notes are on the crystal's structure and ground state.", "The gap in r²SCAN+rVV10 is typically 20 to 30% too narrow, by our tests.", "With spin–orbit coupling a gap in r²SCAN+rVV10 is usually too narrow, so it needn't be nearer the real one than the gap without."], "caution": "Some of these results are doubtful; see the notes after them.", "values": {"refractive_index_at_long_wavelengths": 2.24, "electronic_permittivity": 5.04, "refractive_index_at_589_nm": 2.51, "refractive_index_at_589_nm_by_polarisation": {"across c": 2.65, "along c": 2.2}, "birefringence_at_long_wavelengths": 0.221, "birefringence_at_589_nm": 0.444, "abbe_number": null, "onset_of_direct_absorption_at_1_per_μm_eV": 2.02, "onset_above_band_gap_eV": 0.04, "onset_of_direct_absorption_at_10_per_μm_eV": 2.81, "direct_absorption_at_589_nm_per_μm": 2.0, "efficiency_of_an_ideal_solar_cell_0.5_μm_thick_by_direct_absorption_percent": 21.2}, "structure": {"cell": {"a": 5.047, "c": 18.81}, "sites": [["Te", "3a", 0, 0, 0], ["Se", "3a", 0, 0, 0.2242], ["Se", "3a", 0, 0, 0.4431], ["O", "9b", 0.0334, 0.6808, 0.9293], ["O", "9b", 0.0342, 0.3524, 0.0712]], "relaxed_in": "r²SCAN+rVV10", "starting_structure": "a calculated one from the Alexandria database"}, "ground_state": {"method": "r²SCAN+rVV10", "program": "dft", "energy_above_hull_meV_per_atom": 113, "magnetic_order": "none"}, "notes_on_the_results": {"notes": ["Every transition is moved up by 0.64 eV, which without the coupling would make the least direct gap 2.28 eV, as in HSE06. The coupling narrows r²SCAN's least direct gap by 0.28 eV, to 1.36 eV, which the shift makes 2.00 eV. It narrows r²SCAN's band gap by 0.28 eV, and the same change turns the 2.27 eV in HSE06 into 1.99 eV.", "Some polarisation reaches 1 per μm at 2.00 eV, and at 2.85 eV all of them do, a spread of 0.85 eV. By axis, it is first reached at 2.00 eV across c and 2.85 eV along c.", "Up to 9 eV, the mean ε₂, smoothed, has peaks of 4.6 at 5.1 eV and 4.9 at 6.7 eV.", "Light of 589 nm lies above the direct gap, so the index there is the real part of a complex one, which we haven't tested and which can change fast with the wavelength. The mean index rises by 0.1488 from 656 to 486 nm, for an Abbe number of 10.1, which doesn't count, since the crystal absorbs at or near those wavelengths.", "Sunlight (AM1.5G) offers 14.9 mA/cm² above the band gap of 1.99 eV, of which a film 500 nm thick on a mirror, with no reflection at its front, absorbs 13.7. With only the radiative loss of a perfect absorber with that gap, a film's efficiency would be 21.2%.", "Without the coupling, by the same functional and shift, absorption would reach 1 per μm at 2.28 eV, which is 0.01 eV above its band gap of 2.27 eV; the spread between polarisations would be 0.76 eV; the index at 589 nm would be 2.45; a film's efficiency would be 16.4%.", "The remaining notes are on the crystal's structure and ground state.", "Another structure of this formula, one from OQMD in space group P2_1/c, whose strongest bonds, judged by their lengths, form a three-dimensional network, lies 34 meV per atom below the crystal."]}, "run_times": {"this_property": ["r²SCAN single point, 2 runs (9 atoms): 5 s (81 k-points) and 20 s (320 k-points) on 4 vCPUs (AMD EPYC).", "r²SCAN single point with band energies, 3 runs (9 atoms, 81 k-points): from 8 s (bands at 7 k-points) to 20 s (bands at 90 k-points) on 4 vCPUs (AMD EPYC), summing to 38 s.", "HSE06 single point with band energies (9 atoms, 81 k-points, bands at 4 k-points): 23 s on 16 vCPUs (AMD EPYC).", "r²SCAN+SOC single point with band energies (9 atoms, 81 k-points, with a search for the band edges over many further k-points): 10 s on 16 vCPUs (AMD EPYC).", "r²SCAN+SOC single point with independent-particle optics (9 atoms, 100 k-points, 6,400-point k-mesh for the optics, 60 empty bands): 25 min on 16 vCPUs (AMD EPYC).", "r²SCAN single point with independent-particle optics (9 atoms, 100 k-points, 6,400-point k-mesh for the optics, 30 empty bands): 2.5 min on 16 vCPUs (AMD EPYC).", "r²SCAN single point with independent-particle optics (9 atoms, 196 k-points, 30 empty bands): 2.8 min on 4 vCPUs (AMD EPYC).", "Together these used 7.8 vCPU-hours."]}}